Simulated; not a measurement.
{"formula": "KBiP2S6", "space_group": "P2_1", "property": "dielectric response", "method": {"name": "r²SCAN perturbation theory, at 0 K", "program": "dft", "known_error": "In our tests of r²SCAN on salts of Pb or Bi, without spin–orbit coupling, the static permittivity was typically 17% from the measured one and up to 68% (12 crystals), and no electronic permittivity under 10 was compared with a measurement."}, "notes": ["r²SCAN can greatly overstate the polar distortion of a salt of Pb or Bi, and the frequencies and the static permittivity may then be well off.", "The indices and the reflectance, at normal incidence, hold well below the gap and above the vibrations, and the polarisability is by Clausius and Mossotti's relation. A single permittivity is a mean over directions, and the single index and the reflectance follow from the mean electronic permittivity. The principal indices are listed lowest first, and the birefringence is their spread.", "Tensors have x along a and y in the plane of a and b, and a Born tensor is that of the atom at its site's listed position, with a row for each direction of the field. An element's sites are numbered in the structure's order.", "The listed frequencies are harmonic, at Γ and transverse, with each degenerate set given once. Stability away from Γ wasn't calculated.", "The static permittivity is for a cell that keeps its shape, so it leaves out any part from a piezoelectric strain.", "The remaining notes are on the crystal's structure and ground state.", "Without spin–orbit coupling, the gap in r²SCAN of a compound of Pb, Bi or Po can be far wider than the real one, as it is in PbTe and Bi₂Te₃.", "With spin–orbit coupling a gap in r²SCAN is usually too narrow, so it needn't be nearer the real one than the gap without."], "caution": "Some of these results are doubtful; see the notes after them.", "values": {"static_permittivity": 14.0, "electronic_permittivity": 5.45, "ionic_permittivity": 8.51, "refractive_index": 2.33, "principal_refractive_indices": [2.234, 2.351, 2.417], "birefringence": 0.183, "reflectance_below_the_gap": 0.16, "electronic_polarisability_Å3_per_formula_unit": 35.8, "static_permittivity_tensor": [[15.6, 0, 0.7], [0, 15.4, 0], [0.7, 0, 10.9]], "electronic_permittivity_tensor": [[5.51, 0, 0.1], [0, 5.84, 0], [0.1, 0, 5.01]], "born_charges_e": [{"site": "K", "mean": 1.39, "tensor": [[1.24, -0.04, 0.11], [0.06, 1.15, 0.02], [0.02, 0.19, 1.78]]}, {"site": "Bi", "mean": 4.33, "tensor": [[4.57, 0.17, 0.14], [-0.24, 4.95, 0.78], [0.03, 0.39, 3.47]]}, {"site": "P1", "mean": 1.97, "tensor": [[3.06, -0.75, 0.57], [-0.85, 2.32, 1.34], [0.39, -0.4, 0.53]]}, {"site": "P2", "mean": 2.0, "tensor": [[0.94, 0.04, 0.02], [-0.13, 1.71, 0.21], [-0.05, 1.01, 3.36]]}, {"site": "S1", "mean": -1.6, "tensor": [[-2.54, 0.26, 0.12], [0.64, -1.1, -0.04], [0.15, -0.12, -1.15]]}, {"site": "S2", "mean": -1.53, "tensor": [[-1.18, 0.21, -0.61], [0.57, -1.71, -0.17], [-0.35, -0.25, -1.71]]}, {"site": "S3", "mean": -1.69, "tensor": [[-1.6, -0.77, 0.01], [-0.84, -2.48, -0.53], [0.15, 0, -1.01]]}, {"site": "S4", "mean": -1.39, "tensor": [[-0.68, -0.03, 0.2], [-0.02, -0.89, -0.33], [0.34, -0.61, -2.59]]}, {"site": "S5", "mean": -1.91, "tensor": [[-2.18, 0.42, -0.71], [0.73, -2.53, 0.3], [-0.64, 0.18, -1.02]]}, {"site": "S6", "mean": -1.57, "tensor": [[-1.63, -0.39, 0.15], [-0.22, -1.42, 0.34], [-0.04, 0.34, -1.66]]}], "infrared_active_frequencies_cm-1": [36, 47, 49, 60, 62, 68, 72, 78, 79, 82, 96, 99, 103, 107, 109, 109, 111, 120, 122, 131, 138, 145, 146, 152, 157, 161, 162, 184, 192, 193, 205, 224, 230, 232, 241, 249, 251, 258, 261, 276, 281, 290, 290, 372, 373, 436, 439, 518, 524, 532, 534, 557, 557, 591, 596, 660, 664], "permittivity_that_each_adds": [0.16, 0.15, 1.06, 0.04, 0.37, 0.9, 0.7, 0.22, 0.9, 0.24, 0.42, 0.48, 0.48, 0.66, 0.0, 0.08, 0.0, 0.35, 0.11, 0.03, 0.0, 0.07, 0.03, 0.05, 0.01, 0.0, 0.0, 0.0, 0.0, 0.02, 0.01, 0.11, 0.03, 0.01, 0.01, 0.01, 0.03, 0.06, 0.0, 0.15, 0.07, 0.06, 0.01, 0.0, 0.0, 0.03, 0.02, 0.08, 0.01, 0.06, 0.02, 0.01, 0.01, 0.0, 0.08, 0.09, 0.01], "other_optical_frequencies_cm-1": [], "highest_polar_longitudinal_frequency_cm-1": 678}, "structure": {"cell": {"a": 6.689, "b": 7.558, "c": 9.932, "beta": 92.1}, "sites": [["K", "2a", 0.1976, 0, 0.0026], ["Bi", "2a", 0.2929, 0.7396, 0.4847], ["P", "2a", 0.1873, 0.2886, 0.328], ["P", "2a", 0.2982, 0.511, 0.201], ["S", "2a", 0.0738, 0.7029, 0.7523], ["S", "2a", 0.0905, 0.702, 0.2289], ["S", "2a", 0.155, 0.4019, 0.5153], ["S", "2a", 0.3272, 0.4268, 0.0154], ["S", "2a", 0.4071, 0.0998, 0.3288], ["S", "2a", 0.4489, 0.0887, 0.6903]], "relaxed_in": "r²SCAN", "starting_structure": "a measured one from the Crystallography Open Database"}, "ground_state": {"method": "r²SCAN", "program": "dft", "energy_above_hull_meV_per_atom": 0, "magnetic_order": "none"}, "notes_on_the_results": {"notes": ["The k-mesh may be coarse for the vibrations. It wasn't refined further, since a small error in their forces would change the static permittivity by under 4%.", "Of the 8.51 that the ions add to the mean permittivity, 1.06 comes from the vibration at 49 cm⁻¹ (kinetic energy 43% Bi, 32% S and 18% K), 0.90 from that at 68 cm⁻¹ (42% Bi, 27% S and 25% K) and 0.90 from that at 79 cm⁻¹ (50% S, 27% Bi, 12% K and 11% P). The lowest vibration that adds 0.1 or more is at 36 cm⁻¹ (85% Bi), and adds 0.16. The polar vibrations' mean frequency, weighted by what each adds and taken over inverse squares, is 74 cm⁻¹.", "The lowest optical vibration's kinetic energy is 85% Bi, and the highest one's 63% P and 37% S."]}, "run_times": {"this_property": ["r²SCAN DFPT Γ-point phonons, permittivity and Born charges with their ground state (20 atoms, 36 k-points, further k-points of its own for the field's response): 98 s on 16 vCPUs (AMD EPYC)."]}}